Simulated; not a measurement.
{"material": "amorphous SiO₂/largely crystalline HfO₂ with an oxide layer of 75% Zr and 25% Sc", "family": "dipole layers between amorphous silica and largely crystalline hafnia", "design": {"dopant": "Zr", "codopant": "Sc", "share": 25}, "added_cations_1e14_per_cm2": {"Sc": 1.81, "Zr": 5.44}, "method": "Learned potentials made this structure. NEP89 quenched the two films, and PET-MAD relaxed them, and then, with every mass set to 25 u, melted the middle of the stack at 5000 K, held it at 3200 K for 4.5 ps, cooled it to 1400 K in 9 ps and then to 100 K, and relaxed it. r²SCAN at 500 eV (PAW, Γ point, dipole correction) then relaxed it for up to 12 steps, towards 0.12 eV/Å. Atoms tagged 0 stayed where the potentials put them, and those tagged 2 moved as one body. The undoped stacks' and crystalline oxides' values were calculated beforehand in the DFT code, with the same PAW files. A threshold shift is the vacuum step of a blank, which is the same stack with a layer of HfO₂, less this stack's.", "check_against_measurements": "This method missed its check: for six elements, differences between mean shifts were 0.32 V off, where 0.25 was allowed and predicting no change gives 0.44. That supports a large change's direction, and not its size. The other quantities are unchecked. Measured with Sc alone, in other stacks: −0.05 V for a whole film of its oxide, with fixed charge taken out (Adachi et al., ECS Transactions 11(4), 157, 2007). No measured shift was compared for Zr.", "limits": "There is no silicon channel, gate metal or fixed charge, and the layer was put at the interface by hand. The potentials have no explicit long-range electrostatics. PET-MAD's energies favour large dipoles more than r²SCAN's do, so it probably exaggerates differences between layers. The slab's free faces can set its gap. The melt's height is fixed by an assumed volume for each oxide, which the added thickness mostly repeats.", "note": "This is one small glass. Its step scatters from glass to glass by 0.6 to 1.2 V, depending on the layer, so only the mean of many is a prediction. A state's shares are as the DFT code divides it among the atoms, and another division would give other shares.", "zero_of_the_shifts": "The blank only adds HfO₂ to HfO₂, which should shift nothing, yet its vacuum step lies 0.26 ± 0.05 V from that of the stack with no layer, for an unknown cause. So the zero of these shifts is unsure by about that much, and those from the blank were mostly more negative than the measured ones. This layer's mean shift is negative from the blank and positive from the stack with no layer, so the calculation doesn't show which way it moves a threshold.", "threshold_shift_of_all_cells_V": {"mean": -0.095, "standard_error": 0.066, "cells": 127, "mean_from_the_stack_with_no_layer": 0.167}, "r2SCAN": {"vacuum_step_hafnia_less_silica_eV": -1.462, "slab_gap_eV": 4.283, "highest_filled_state_shares": {"O": 0.95, "Si": 0.02, "Hf": 0.0, "Zr": 0.02, "Sc": 0.01}, "lowest_empty_state_shares": {"O": 0.39, "Si": 0.0, "Hf": 0.49, "Zr": 0.09, "Sc": 0.03}, "threshold_shift_V": -0.363, "largest_force_left_eV_per_angstrom": 0.066, "dopants": {"Sc": {"effective_coordination_number": 4.8, "oxygen_bond_angstrom": 2.064, "share_of_its_oxygens_on_Si": 0.4, "share_of_its_oxygens_on_Hf": 0.6}, "Zr": {"effective_coordination_number": 4.83, "oxygen_bond_angstrom": 2.05, "share_of_its_oxygens_on_Si": 0.46, "share_of_its_oxygens_on_Hf": 0.38}}, "Si_O_Si_bridges": 42, "oxygens_on_one_Si": 12, "O_O_bonds": 0}, "structure_from_the_learned_potentials": {"cell_angstrom": [10.5, 10.5, 29.0], "elements": "O Si O O O O O O Si Si O O O Si O O O Si O O Si O O O Si Si O Si Si Si Si O O O O O O Si Si O Si O Si O O O O O Si Si O O O Si O O O Si O O Si O Si O O Si Si O O O O O Hf O O O Hf O O O O O O O O O Hf O Hf O O O O O O O Hf O O O O O Hf O Hf O O O Hf O Hf Hf Hf O O O Hf O Hf Hf O O O Hf Hf O Hf O Hf O O Hf O O O Hf O Hf Hf Hf O Hf O O O Zr O O O Zr Zr O Zr O Zr O O O O Zr O Sc O Sc O O O", "tags": "11000011000111110101000110110001100010001001010111000100100101010110100021211122221122221212212211122111121222221212111121122122212211111212211111111111111111111111111", "positions_angstrom": [[10.43, 4.349, 12.184], [0.692, 1.28, 9.341], [7.84, 9.416, 5.687], [8.157, 5.403, 7.476], [1.144, 0.239, 5.934], [3.814, 4.537, 5.674], [7.304, 9.069, 10.317], [6.546, 0.91, 9.774], [5.002, 1.686, 6.209], [2.759, 5.348, 6.637], [5.724, 2.92, 5.464], [7.201, 2.711, 13.435], [4.804, 9.331, 10.24], [7.527, 1.149, 13.714], [5.932, 8.948, 12.64], [3.851, 7.461, 12.19], [7.448, 3.324, 8.985], [0.183, 5.555, 13.287], [1.737, 1.59, 8.056], [3.363, 10.015, 12.283], [8.158, 5.497, 5.849], [0.932, 2.723, 5.736], [3.029, 6.828, 6.056], [9.442, 4.88, 9.819], [10.223, 8.423, 11.876], [9.995, 9.21, 8.739], [10.076, 8.562, 10.244], [0.134, 4.057, 10.606], [6.322, 9.556, 6.253], [4.019, 7.942, 6.671], [8.679, 4.283, 8.527], [4.906, 5.61, 10.093], [0.213, 6.984, 12.43], [1.177, 5.092, 6.536], [6.14, 9.698, 7.871], [0.122, 8.522, 5.691], [10.471, 2.493, 10.15], [4.744, 5.787, 8.533], [5.435, 4.437, 5.918], [9.903, 0.354, 8.789], [4.428, 8.903, 11.778], [5.652, 0.36, 5.593], [0.051, 3.935, 6.314], [5.595, 4.94, 13.14], [9.838, 3.474, 7.708], [4.914, 2.877, 10.041], [8.956, 8.503, 7.727], [1.649, 0.605, 10.498], [1.891, 0.243, 12.096], [6.133, 2.336, 9.137], [4.578, 7.365, 8.108], [5.369, 8.294, 5.839], [9.338, 4.465, 5.36], [7.412, 9.351, 11.912], [8.583, 6.984, 5.449], [2.973, 9.179, 6.58], [1.633, 4.429, 10.165], [1.333, 9.26, 6.538], [5.412, 1.902, 7.755], [3.279, 4.123, 12.493], [9.041, 8.372, 6.105], [7.579, 0.404, 12.281], [1.845, 1.586, 6.436], [8.688, 8.556, 12.482], [5.596, 4.886, 7.48], [5.961, 3.623, 13.988], [6.154, 9.875, 9.476], [3.397, 1.702, 6.027], [1.956, 1.533, 13.082], [3.217, 5.222, 8.22], [0.969, 8.95, 8.094], [6.674, 5.241, 5.219], [6.46, 7.791, 23.354], [0.661, 2.922, 15.204], [10.416, 6.052, 23.728], [1.309, 6.117, 19.835], [8.256, 9.402, 18.104], [9.58, 4.916, 17.874], [2.358, 9.548, 23.775], [5.163, 9.54, 23.724], [2.677, 4.293, 21.951], [10.458, 4.304, 21.764], [4.435, 9.472, 20.029], [4.263, 9.851, 16.081], [2.359, 6.043, 23.769], [7.933, 0.794, 21.963], [6.459, 0.791, 23.351], [7.605, 9.545, 23.781], [0.16, 4.391, 19.449], [10.464, 0.795, 21.768], [9.376, 9.536, 20.108], [10.409, 2.556, 23.718], [2.683, 0.793, 21.96], [9.528, 7.78, 18.134], [5.214, 7.785, 21.766], [7.936, 7.798, 21.97], [2.825, 6.065, 18.451], [4.341, 4.478, 18.005], [9.396, 0.703, 17.955], [5.206, 4.29, 21.758], [2.353, 2.547, 23.77], [3.456, 0.768, 18.322], [5.173, 0.886, 19.562], [3.759, 4.951, 15.334], [2.962, 2.81, 18.152], [10.466, 7.809, 21.775], [1.928, 7.792, 17.944], [7.93, 4.299, 21.958], [3.797, 6.042, 22.241], [7.6, 2.545, 23.769], [9.048, 6.048, 22.254], [1.209, 4.297, 23.348], [5.376, 5.643, 16.381], [5.212, 0.787, 21.763], [1.322, 9.791, 19.309], [5.162, 6.036, 23.72], [5.312, 7.65, 19.678], [9.256, 2.59, 19.948], [0.346, 7.936, 19.598], [8.034, 6.154, 18.638], [5.158, 2.543, 23.717], [7.328, 9.166, 16.353], [3.954, 6.068, 20.133], [1.215, 7.798, 23.358], [1.21, 0.797, 23.352], [6.502, 2.458, 20.105], [3.799, 9.544, 22.246], [7.605, 6.041, 23.779], [9.043, 2.548, 22.244], [6.508, 5.965, 20.034], [10.415, 9.556, 23.739], [3.793, 2.544, 22.24], [3.979, 2.67, 20.013], [7.077, 8.052, 18.94], [7.01, 0.248, 18.96], [7.734, 2.228, 18.418], [8.644, 2.699, 16.599], [6.455, 4.292, 23.346], [0.044, 0.821, 19.678], [9.052, 9.548, 22.258], [2.684, 7.796, 21.963], [5.576, 4.191, 19.706], [1.737, 4.448, 18.004], [9.347, 6.014, 20.184], [6.506, 4.161, 15.45], [5.831, 9.016, 15.16], [1.228, 2.392, 19.224], [1.084, 0.05, 16.457], [5.111, 7.124, 14.934], [3.554, 4.179, 10.58], [3.843, 5.917, 13.529], [4.681, 2.632, 14.263], [2.482, 9.73, 17.454], [5.703, 1.937, 17.644], [2.455, 3.166, 14.313], [6.298, 0.493, 14.605], [8.931, 0.859, 14.451], [3.055, 2.331, 16.196], [9.563, 5.435, 14.441], [10.115, 1.459, 15.894], [4.614, 7.073, 17.799], [8.587, 4.689, 15.965], [1.699, 5.361, 13.897], [4.844, 1.412, 15.933], [0.714, 9.617, 12.416], [7.144, 4.212, 18.382], [7.346, 6.217, 16.7]]}, "structure_after_r2SCAN": {"cell_angstrom": [10.5, 10.5, 29.0], "elements": "O Si O O O O O O Si Si O O O Si O O O Si O O Si O O O Si Si O Si Si Si Si O O O O O O Si Si O Si O Si O O O O O Si Si O O O Si O O O Si O O Si O Si O O Si Si O O O O O Hf O O O Hf O O O O O O O O O Hf O Hf O O O O O O O Hf O O O O O Hf O Hf O O O Hf O Hf Hf Hf O O O Hf O Hf Hf O O O Hf Hf O Hf O Hf O O Hf O O O Hf O Hf Hf Hf O Hf O O O Zr O O O Zr Zr O Zr O Zr O O O O Zr O Sc O Sc O O O", "tags": "11000011000111110101000110110001100010001001010111000100100101010110100021211122221122221212212211122111121222221212111121122122212211111212211111111111111111111111111", "positions_angstrom": [[10.553, 4.378, 12.125], [0.679, 1.283, 9.33], [7.84, 9.416, 5.687], [8.157, 5.403, 7.476], [1.144, 0.239, 5.934], [3.814, 4.537, 5.674], [7.284, 9.016, 10.265], [6.674, 0.913, 9.704], [5.002, 1.686, 6.209], [2.759, 5.348, 6.637], [5.724, 2.92, 5.464], [7.213, 2.818, 13.129], [4.793, 9.494, 10.189], [7.566, 1.273, 13.47], [5.93, 9.04, 12.565], [3.823, 7.592, 12.0], [7.448, 3.324, 8.985], [0.245, 5.653, 13.154], [1.737, 1.59, 8.056], [3.377, 10.139, 12.278], [8.158, 5.497, 5.849], [0.932, 2.723, 5.736], [3.029, 6.828, 6.056], [9.432, 4.876, 9.822], [10.231, 8.496, 11.85], [9.995, 9.21, 8.739], [10.056, 8.599, 10.233], [0.138, 4.029, 10.552], [6.322, 9.556, 6.253], [4.019, 7.942, 6.671], [8.679, 4.283, 8.527], [4.895, 5.56, 10.081], [0.267, 7.049, 12.285], [1.177, 5.092, 6.536], [6.14, 9.698, 7.871], [0.122, 8.522, 5.691], [10.418, 2.458, 10.16], [4.744, 5.787, 8.533], [5.435, 4.437, 5.918], [9.903, 0.354, 8.789], [4.414, 9.043, 11.703], [5.652, 0.36, 5.593], [0.051, 3.935, 6.314], [5.593, 5.042, 12.852], [9.838, 3.474, 7.708], [4.947, 2.806, 10.066], [8.956, 8.503, 7.727], [1.668, 0.621, 10.456], [1.883, 0.314, 12.061], [6.161, 2.322, 9.128], [4.578, 7.365, 8.108], [5.369, 8.294, 5.839], [9.338, 4.465, 5.36], [7.432, 9.375, 11.835], [8.583, 6.984, 5.449], [2.973, 9.179, 6.58], [1.604, 4.336, 9.985], [1.333, 9.26, 6.538], [5.412, 1.902, 7.755], [3.227, 4.228, 12.321], [9.041, 8.372, 6.105], [7.607, 0.444, 12.085], [1.845, 1.586, 6.436], [8.698, 8.612, 12.466], [5.596, 4.886, 7.48], [5.976, 3.729, 13.695], [6.187, 9.908, 9.448], [3.397, 1.702, 6.027], [1.904, 1.631, 12.996], [3.217, 5.222, 8.22], [0.969, 8.95, 8.094], [6.674, 5.241, 5.219], [6.493, 7.963, 23.016], [0.666, 3.14, 15.04], [10.45, 6.225, 23.39], [1.344, 6.28, 19.511], [8.3, 9.558, 17.782], [9.596, 5.043, 17.572], [2.392, 9.721, 23.437], [5.196, 9.712, 23.386], [2.71, 4.466, 21.613], [10.491, 4.477, 21.426], [4.472, 9.632, 19.687], [4.303, 9.994, 15.832], [2.392, 6.215, 23.431], [7.966, 0.967, 21.625], [6.492, 0.964, 23.013], [7.638, 9.717, 23.443], [0.194, 4.547, 19.128], [10.497, 0.968, 21.43], [9.398, 9.705, 19.771], [10.442, 2.728, 23.38], [2.716, 0.966, 21.622], [9.568, 7.935, 17.801], [5.247, 7.958, 21.428], [7.969, 7.971, 21.632], [2.842, 6.232, 18.122], [4.358, 4.644, 17.704], [9.438, 0.862, 17.634], [5.239, 4.463, 21.42], [2.386, 2.72, 23.432], [3.474, 0.931, 18.047], [5.209, 1.049, 19.241], [3.823, 5.043, 15.088], [2.991, 2.967, 17.862], [10.499, 7.982, 21.437], [1.942, 7.957, 17.633], [7.963, 4.472, 21.62], [3.83, 6.215, 21.903], [7.633, 2.717, 23.431], [9.081, 6.221, 21.916], [1.242, 4.469, 23.01], [5.43, 5.753, 16.125], [5.245, 0.959, 21.425], [1.358, 9.949, 19.019], [5.195, 6.208, 23.382], [5.344, 7.814, 19.342], [9.284, 2.751, 19.626], [0.378, 8.089, 19.269], [8.066, 6.329, 18.315], [5.191, 2.716, 23.379], [7.396, 9.27, 16.041], [3.981, 6.244, 19.802], [1.248, 7.971, 23.02], [1.243, 0.97, 23.014], [6.543, 2.626, 19.792], [3.832, 9.716, 21.908], [7.638, 6.214, 23.441], [9.076, 2.721, 21.906], [6.54, 6.133, 19.693], [10.448, 9.729, 23.401], [3.826, 2.717, 21.902], [4.017, 2.845, 19.702], [7.114, 8.229, 18.623], [7.03, 0.423, 18.586], [7.764, 2.392, 18.109], [8.624, 2.81, 16.277], [6.488, 4.465, 23.008], [0.082, 0.974, 19.35], [9.085, 9.721, 21.92], [2.717, 7.968, 21.625], [5.612, 4.353, 19.382], [1.766, 4.603, 17.699], [9.388, 6.196, 19.85], [6.532, 4.279, 15.148], [5.85, 9.121, 14.916], [1.258, 2.55, 18.917], [1.131, 0.209, 16.176], [5.133, 7.226, 14.678], [3.523, 4.109, 10.435], [3.881, 6.03, 13.3], [4.705, 2.738, 13.977], [2.529, 9.884, 17.166], [5.684, 2.131, 17.363], [2.451, 3.327, 14.13], [6.367, 0.633, 14.401], [9.006, 1.033, 14.147], [3.086, 2.457, 15.93], [9.575, 5.603, 14.239], [10.159, 1.604, 15.616], [4.638, 7.247, 17.479], [8.585, 4.796, 15.699], [1.747, 5.51, 13.787], [4.881, 1.55, 15.647], [0.722, 9.68, 12.394], [7.145, 4.382, 18.022], [7.382, 6.377, 16.383]]}, "run_times": ["melt and quench of 2 cells with the learned potential PET-MAD, 64 runs (167 atoms): 2,352 to 5,204 s each on 4 vCPUs (AMD EPYC, Intel Xeon).", "r²SCAN relaxation, 128 runs (167 atoms): 99 to 1,208 s each on 16 vCPUs (AMD EPYC, Intel Xeon).", "HSE06 single point, 4 runs (167 atoms): 460 to 646 s each on 16 vCPUs (AMD EPYC)."]}